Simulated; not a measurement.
{"formula": "BaVSbO6", "space_group": "P-31c", "property": "spin–orbit splittings at the band edges", "method": {"name": "r²SCAN with spin–orbit coupling", "program": "dft", "known_error": "In our tests on 11 semiconductors with no atom heavier than tellurium, r²SCAN's split-off energies were typically 5% under the measured ones (in Carrier and Wei, arXiv:cond-mat/0403409), while its gaps are usually too narrow, and its spin splittings have had only one test against measurement (Sakano et al., arXiv:1205.3005)."}, "notes": ["The bands, and so the gap, were made self-consistent with spin–orbit coupling, with no atom moved.", "The crystal has an inversion, which with time reversal keeps every level twofold, so no band's spins are split.", "The remaining notes are on the crystal's structure and ground state.", "The gap in r²SCAN is typically 20 to 30% too narrow, by our tests."], "values": {"r²SCAN_gap_without_the_coupling_eV": 1.99, "r²SCAN_gap_with_the_coupling_eV": 1.99, "valence_top_at": "Γ", "conduction_bottom_at": "Γ", "valence_spin_splitting_meV": 0, "valence_spin_splitting_coefficient_α_eV_Å": 0, "conduction_spin_splitting_meV": 0, "conduction_spin_splitting_coefficient_α_eV_Å": 0}, "structure": {"cell": {"a": 5.197, "c": 11.428}, "sites": [["Ba", "2b", 0, 0, 0], ["V", "2c", "1/3", "2/3", 0.25], ["Sb", "2d", "2/3", "1/3", 0.25], ["O", "12i", 0.0142, 0.4034, 0.1543]], "relaxed_in": "r²SCAN", "starting_structure": "a calculated one from the Alexandria database"}, "ground_state": {"method": "r²SCAN", "program": "dft", "energy_above_hull_meV_per_atom": 90, "magnetic_order": "none"}, "notes_on_the_results": {"notes": ["Without the coupling, neither edge is a threefold level that lies clear of the other bands, so no split-off energy is given."]}, "run_times": {"this_property": ["r²SCAN+SOC single point with band energies (18 atoms, 48 k-points, with a search for the band edges over many further k-points): 16 s on 16 vCPUs (AMD EPYC)."]}}